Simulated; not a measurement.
{"formula": "FeNi7", "space_group": "Fm-3m", "property": "magnetic moments under pressure", "method": {"name": "r²SCAN, from cells of slightly less and more volume with the shape and atoms relaxed, at 0 K", "program": "dft", "known_error": "In our tests of r²SCAN on three strongly magnetic metals, the net moment's fall with pressure was within 12% of the measured one in two of them, but three times too small in YFe₂, and in 29 crystals whose d ln m/d ln V was 1 or more, another meta-GGA found no magnetic order in half, and typically differed by a factor of two in the rest."}, "notes": ["The remaining notes are on the crystal's structure and ground state.", "r²SCAN puts the magnetic metals Cr, Fe and Co too low in energy beside many of their compounds, so one that has been made can seem unstable, most of all where that element is among its competing phases.", "r²SCAN can give a metal moments that are too large, or that the real one lacks, and can choose the wrong order."], "structure": {"cell": {"a": 6.991}, "sites": [["Fe", "4a", 0, 0, 0], ["Ni", "4b", 0.5, 0.5, 0.5], ["Ni", "24d", 0, 0.25, 0.25]], "relaxed_in": "r²SCAN", "starting_structure": "a calculated one from the Alexandria database"}, "values": {"log_moment_slope_with_log_volume": 0.53, "hydrostatic_bulk_modulus_GPa": 215}, "ground_state": {"method": "r²SCAN", "program": "dft", "energy_above_hull_meV_per_atom": 17, "magnetic_order": "ferromagnetic"}, "notes_on_the_results": {"notes": ["With 2% less and more volume (steps of 0.02 in ln V), and the shape and atoms relaxed, in the same magnetic order, the pressure changes by +4.53 and −4.09 GPa, which is a bulk modulus of 215 GPa.", "The integral of the spin density's size, which is 1.20 μB per atom, changes by −1.00% when squeezed and by +1.12% when stretched, so d ln m/d ln V is 0.53. The net moment changes by −0.054 and +0.067 μB per formula unit."]}, "run_times": {"this_property": ["r²SCAN relaxation in a fixed cell, 3 runs (8 atoms, 1,024 k-points, spin-polarised, 1 step): 6 to 10 s each on 16 vCPUs (AMD EPYC), summing to 26 s."]}}